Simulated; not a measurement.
{"formula": "V3Cr2Al", "space_group": "P4/mmm", "property": "Bader charges", "method": {"name": "r²SCAN, with Bader's analysis of the density", "program": "our DFT code", "known_error": "In our tests on over 100 crystals, our DFT code's and VASP's mean charges of an element differed by 0.01 e in the median, and by about 0.3 e at most, in perchlorates, where our DFT code's match a calculation with all the electrons."}, "notes": ["Sites are numbered by element in the order of the structure's list, and are given only where an element's atoms differ by 0.05 e or more.", "A Bader charge is not an oxidation state: in a salt it's usually smaller, and in an alloy it also counts how the atoms share the space.", "Our own script averages the atoms' charges, and gives any maximum of the density on a bond between two like atoms of a non-metal or metalloid to those atoms.", "Electrons between the atoms, as in an electride, count as an atom's unless the density has a maximum there.", "The remaining notes are on the crystal's structure and ground state.", "r²SCAN puts the magnetic metals Cr, Fe and Co too low in energy beside many of their compounds, so one that has been made can seem unstable, most of all where that element is among its competing phases.", "r²SCAN can give a metal moments that are too large, or that the real one lacks, and can choose the wrong order."], "values": {"mean_charges_e": {"V": 0.38, "Cr": -0.45, "Al": -0.24}, "charges_of_unlike_sites_e": {"V1": 0.54, "V2": 0.3}, "mean_basin_volumes_Å3": {"V": 12.3, "Cr": 14.2, "Al": 15.2}}, "structure": {"cell": {"a": 3.033, "c": 8.77}, "sites": [["V", "1a", 0, 0, 0], ["V", "2g", 0, 0, 0.3162], ["Cr", "2h", 0.5, 0.5, 0.1678], ["Al", "1d", 0.5, 0.5, 0.5]], "relaxed_in": "r²SCAN", "starting_structure": "a calculated one from the Alexandria database"}, "ground_state": {"method": "r²SCAN", "program": "our DFT code", "energy_above_hull_meV_per_atom": 103, "magnetic_order": "antiferromagnetic"}, "run_times": {"this_property": ["Our DFT code, r²SCAN single point with Bader charges (12 atoms, 576 k-points, spin-polarised): 33 s on 16 vCPUs (AMD EPYC)."]}}